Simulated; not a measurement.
{"material": "amorphous SiO₂/largely crystalline HfO₂ with an oxide layer of 75% Nb and 25% Al", "family": "dipole layers between amorphous silica and largely crystalline hafnia", "design": {"dopant": "Nb", "codopant": "Al", "share": 25}, "added_cations_1e14_per_cm2": {"Al": 1.81, "Nb": 5.44}, "method": "Learned potentials made this structure. NEP89 quenched the two films, and PET-MAD relaxed them, and then, with every mass set to 25 u, melted the middle of the stack at 5000 K, held it at 3200 K for 4.5 ps, cooled it to 1400 K in 9 ps and then to 100 K, and relaxed it. r²SCAN at 500 eV (PAW, Γ point, dipole correction) then relaxed it for up to 12 steps, towards 0.12 eV/Å. Atoms tagged 0 stayed where the potentials put them, and those tagged 2 moved as one body. The undoped stacks' and crystalline oxides' values were calculated beforehand in the DFT code, with the same PAW files. A threshold shift is the vacuum step of a blank, which is the same stack with a layer of HfO₂, less this stack's.", "check_against_measurements": "This method missed its check: for six elements, differences between mean shifts were 0.32 V off, where 0.25 was allowed and predicting no change gives 0.44. That supports a large change's direction, and not its size. The other quantities are unchecked. Measured with Al alone, in other stacks: +40 mV for each 10¹⁴/cm² (Suarez-Segovia et al., IEEE Electron Device Letters), and +0.12 V for 0.56 nm of its oxide (Zheng et al., IEEE Transactions on Electron Devices, 2022). No measured shift was compared for Nb.", "limits": "There is no silicon channel, gate metal or fixed charge, and the layer was put at the interface by hand. The potentials have no explicit long-range electrostatics. PET-MAD's energies favour large dipoles more than r²SCAN's do, so it probably exaggerates differences between layers. The slab's free faces can set its gap. The melt's height is fixed by an assumed volume for each oxide, which the added thickness mostly repeats.", "note": "This is one small glass. Its step scatters from glass to glass by 0.6 to 1.2 V, depending on the layer, so only the mean of many is a prediction. A state's shares are as the DFT code divides it among the atoms, and another division would give other shares.", "zero_of_the_shifts": "The blank only adds HfO₂ to HfO₂, which should shift nothing, yet its vacuum step lies 0.26 ± 0.05 V from that of the stack with no layer, for an unknown cause. So the zero of these shifts is unsure by about that much, and those from the blank were mostly more negative than the measured ones. This layer's mean shift is negative from the blank and positive from the stack with no layer, so the calculation doesn't show which way it moves a threshold.", "threshold_shift_of_all_cells_V": {"mean": -0.023, "standard_error": 0.067, "cells": 127, "mean_from_the_stack_with_no_layer": 0.238}, "r2SCAN": {"vacuum_step_hafnia_less_silica_eV": -1.782, "slab_gap_eV": 3.173, "highest_filled_state_shares": {"Si": 0.0, "O": 0.95, "Hf": 0.04, "Al": 0.0, "Nb": 0.0}, "lowest_empty_state_shares": {"Si": 0.0, "O": 0.31, "Hf": 0.05, "Al": 0.0, "Nb": 0.64}, "threshold_shift_V": 0.088, "largest_force_left_eV_per_angstrom": 0.111, "dopants": {"Al": {"effective_coordination_number": 4.41, "oxygen_bond_angstrom": 1.809, "share_of_its_oxygens_on_Si": 0.11, "share_of_its_oxygens_on_Hf": 0.22}, "Nb": {"effective_coordination_number": 4.33, "oxygen_bond_angstrom": 1.896, "share_of_its_oxygens_on_Si": 0.28, "share_of_its_oxygens_on_Hf": 0.44}}, "Si_O_Si_bridges": 44, "oxygens_on_one_Si": 8, "O_O_bonds": 0}, "structure_from_the_learned_potentials": {"cell_angstrom": [10.5, 10.5, 30.0], "elements": "Si O O O O O Si O O O O O Si Si O Si O O O Si O O O Si O Si Si Si O O Si Si O Si Si Si O O O Si Si O Si O O Si O O O O O Si O Si O O O O Si O Si O Si O O O O O O O O O O O O O O O Hf Hf O O O O O Hf Hf Hf Hf O O O O O O O Hf O Hf Hf O Hf O Hf Hf O O O O O Hf O O O O O O Hf O O O Hf O O Hf Hf O Hf O O Hf O Hf Hf O Hf O O O O O O Hf Hf O Al O O Nb Nb Nb Nb O Al O O O O O Nb O O O O O O O Nb O O", "tags": "11011111001111111000010010000111011000100000100000101010101000101110011111122212122121211121221121222221222111211212211212111112221221221112221111111111111111111111111111", "positions_angstrom": [[10.112, 1.755, 12.022], [1.618, 5.708, 13.57], [5.498, 1.942, 8.034], [5.147, 8.656, 12.142], [8.597, 2.352, 12.048], [3.641, 7.76, 10.169], [2.49, 6.761, 9.678], [6.186, 1.152, 16.044], [8.62, 5.064, 6.934], [3.021, 6.167, 8.24], [3.405, 1.305, 12.49], [6.713, 3.907, 11.266], [4.798, 8.782, 10.576], [6.992, 2.541, 12.098], [3.939, 6.397, 12.856], [8.435, 5.471, 14.084], [6.291, 6.44, 11.739], [2.45, 4.68, 6.031], [6.457, 4.384, 8.263], [3.416, 8.642, 6.495], [3.221, 0.674, 7.674], [7.967, 5.752, 9.693], [1.993, 8.897, 7.291], [6.089, 3.212, 7.212], [7.156, 3.163, 17.354], [8.752, 9.887, 7.556], [2.376, 6.126, 6.726], [6.188, 8.374, 8.046], [5.011, 3.895, 6.208], [3.818, 2.134, 10.13], [2.738, 5.434, 12.427], [4.424, 1.147, 11.246], [9.232, 0.253, 6.257], [7.402, 5.382, 11.202], [0.806, 5.506, 14.93], [0.744, 7.982, 7.818], [3.233, 3.182, 8.027], [9.786, 8.64, 7.729], [1.096, 7.543, 9.349], [7.53, 5.58, 8.05], [8.826, 3.444, 6.835], [0.48, 1.343, 7.874], [0.002, 1.269, 6.315], [3.533, 9.895, 5.465], [2.234, 5.74, 10.912], [3.462, 3.5, 6.427], [7.404, 2.807, 6.364], [4.726, 8.61, 7.428], [8.807, 0.345, 8.876], [3.287, 2.171, 5.521], [0.6, 6.946, 15.667], [3.953, 1.818, 8.576], [10.123, 0.572, 13.112], [2.821, 0.724, 6.068], [3.203, 3.896, 12.528], [9.991, 2.781, 5.908], [6.007, 1.398, 11.471], [9.069, 2.975, 8.377], [5.329, 7.189, 12.806], [6.768, 6.92, 7.628], [9.789, 1.638, 8.934], [0.836, 6.633, 6.888], [2.424, 2.534, 12.936], [7.237, 9.408, 7.382], [4.239, 10.269, 10.424], [10.383, 1.592, 10.422], [8.37, 7.049, 14.567], [3.229, 7.18, 5.814], [1.272, 0.677, 5.554], [8.48, 5.417, 12.446], [6.561, 2.489, 13.648], [6.099, 8.556, 9.641], [1.513, 4.065, 19.534], [1.312, 4.389, 16.008], [8.952, 1.861, 20.86], [10.173, 5.42, 24.486], [2.116, 5.426, 24.525], [7.684, 3.678, 22.717], [2.341, 2.02, 19.318], [0.968, 0.17, 24.106], [9.065, 0.167, 18.921], [10.21, 3.67, 22.529], [2.117, 8.919, 24.525], [9.304, 4.896, 17.272], [4.918, 5.432, 24.467], [10.45, 0.161, 20.427], [3.548, 8.924, 22.991], [10.141, 3.579, 20.369], [3.105, 5.26, 18.964], [3.876, 8.987, 20.898], [4.919, 1.931, 24.469], [2.256, 8.62, 17.242], [10.21, 7.172, 22.529], [4.959, 7.176, 22.508], [0.928, 1.952, 20.739], [6.305, 1.913, 20.344], [8.801, 5.428, 23.013], [6.256, 6.341, 16.76], [8.8, 1.928, 23.013], [0.968, 7.172, 24.108], [7.686, 7.18, 22.718], [6.209, 0.18, 24.101], [4.918, 8.929, 24.465], [2.62, 8.924, 19.342], [0.97, 3.671, 24.108], [2.43, 0.172, 22.707], [4.958, 3.675, 22.512], [4.082, 10.404, 18.705], [1.498, 0.155, 19.039], [3.947, 5.42, 20.825], [6.21, 3.679, 24.1], [3.5, 3.338, 18.154], [6.419, 8.953, 20.448], [7.358, 5.429, 24.53], [3.724, 1.77, 20.763], [2.432, 3.675, 22.71], [10.173, 8.928, 24.485], [7.919, 8.959, 19.004], [1.345, 2.252, 17.252], [2.12, 1.921, 24.525], [6.562, 0.146, 18.495], [6.21, 7.179, 24.097], [6.622, 5.522, 21.373], [7.409, 6.934, 19.184], [5.663, 7.006, 20.493], [7.457, 5.167, 18.084], [1.152, 8.966, 20.795], [3.549, 1.924, 22.993], [7.36, 1.931, 24.535], [7.682, 0.181, 22.719], [5.84, 3.93, 20.626], [7.358, 8.931, 24.531], [3.548, 5.427, 22.993], [5.207, 0.15, 20.364], [2.43, 7.175, 22.706], [8.8, 8.93, 23.012], [9.098, 8.838, 20.79], [7.81, 3.908, 19.684], [1.838, 6.876, 19.438], [4.957, 0.178, 22.512], [10.178, 1.921, 24.482], [10.208, 0.168, 22.526], [0.038, 7.296, 20.401], [7.824, 1.852, 18.968], [3.344, 5.961, 16.946], [5.184, 0.139, 17.181], [7.991, 9.923, 14.562], [5.761, 7.458, 14.335], [0.491, 8.426, 16.804], [10.228, 3.29, 16.73], [4.689, 7.213, 16.921], [6.402, 2.902, 15.496], [9.697, 5.502, 20.757], [9.504, 0.421, 14.726], [5.462, 5.031, 18.962], [5.327, 9.011, 16.382], [9.39, 2.036, 15.602], [2.313, 2.386, 14.534], [7.972, 8.567, 16.968], [3.02, 2.654, 16.264], [4.68, 3.554, 15.651], [9.734, 2.68, 18.485], [7.368, 4.6, 14.905], [9.872, 4.858, 14.556], [0.907, 2.685, 12.391], [10.464, 9.875, 15.821], [4.438, 7.507, 18.771], [7.257, 8.423, 15.289], [10.072, 8.082, 18.46], [3.717, 1.034, 16.505]]}, "structure_after_r2SCAN": {"cell_angstrom": [10.5, 10.5, 30.0], "elements": "Si O O O O O Si O O O O O Si Si O Si O O O Si O O O Si O Si Si Si O O Si Si O Si Si Si O O O Si Si O Si O O Si O O O O O Si O Si O O O O Si O Si O Si O O O O O O O O O O O O O O O Hf Hf O O O O O Hf Hf Hf Hf O O O O O O O Hf O Hf Hf O Hf O Hf Hf O O O O O Hf O O O O O O Hf O O O Hf O O Hf Hf O Hf O O Hf O Hf Hf O Hf O O O O O O Hf Hf O Al O O Nb Nb Nb Nb O Al O O O O O Nb O O O O O O O Nb O O", "tags": "11011111001111111000010010000111011000100000100000101010101000101110011111122212122121211121221121222221222111211212211212111112221221221112221111111111111111111111111111", "positions_angstrom": [[10.25, 1.81, 11.935], [1.964, 5.825, 13.518], [5.498, 1.942, 8.034], [5.198, 8.636, 12.149], [8.746, 2.443, 11.879], [3.623, 7.848, 10.158], [2.521, 6.791, 9.666], [6.576, 1.257, 15.962], [8.62, 5.064, 6.934], [3.021, 6.167, 8.24], [3.546, 1.282, 12.484], [6.823, 4.059, 11.317], [4.84, 8.786, 10.584], [7.148, 2.631, 12.018], [4.32, 6.225, 12.702], [8.772, 5.529, 13.924], [6.727, 6.629, 11.863], [2.45, 4.68, 6.031], [6.457, 4.384, 8.263], [3.416, 8.642, 6.495], [3.221, 0.674, 7.674], [8.063, 5.776, 9.641], [1.993, 8.897, 7.291], [6.089, 3.212, 7.212], [7.58, 3.269, 17.228], [8.752, 9.887, 7.556], [2.376, 6.126, 6.726], [6.188, 8.374, 8.046], [5.011, 3.895, 6.208], [3.827, 2.135, 10.129], [2.995, 5.41, 12.346], [4.546, 1.195, 11.216], [9.232, 0.253, 6.257], [7.642, 5.464, 11.192], [1.125, 5.62, 14.852], [0.744, 7.982, 7.818], [3.233, 3.182, 8.027], [9.786, 8.64, 7.729], [1.103, 7.533, 9.351], [7.53, 5.58, 8.05], [8.826, 3.444, 6.835], [0.48, 1.343, 7.874], [0.002, 1.269, 6.315], [3.533, 9.895, 5.465], [2.382, 5.738, 10.885], [3.462, 3.5, 6.427], [7.404, 2.807, 6.364], [4.726, 8.61, 7.428], [8.807, 0.345, 8.876], [3.287, 2.171, 5.521], [0.886, 7.068, 15.546], [3.953, 1.818, 8.576], [10.258, 0.633, 13.013], [2.821, 0.724, 6.068], [3.376, 3.857, 12.458], [9.991, 2.781, 5.908], [6.116, 1.539, 11.381], [9.069, 2.975, 8.377], [5.565, 7.21, 12.819], [6.768, 6.92, 7.628], [9.789, 1.638, 8.934], [0.836, 6.633, 6.888], [2.564, 2.527, 12.886], [7.237, 9.408, 7.382], [4.41, 10.308, 10.413], [10.508, 1.576, 10.359], [8.603, 7.11, 14.345], [3.229, 7.18, 5.814], [1.272, 0.677, 5.554], [8.856, 5.388, 12.296], [6.837, 2.482, 13.584], [6.122, 8.496, 9.647], [1.98, 4.195, 19.407], [1.672, 4.517, 15.916], [9.439, 1.982, 20.71], [10.682, 5.547, 24.332], [2.625, 5.553, 24.371], [8.193, 3.805, 22.563], [2.807, 2.138, 19.188], [1.477, 0.298, 23.952], [9.534, 0.279, 18.77], [10.72, 3.797, 22.374], [2.626, 9.047, 24.371], [9.722, 4.998, 17.149], [5.427, 5.559, 24.313], [10.929, 0.282, 20.274], [4.058, 9.052, 22.836], [10.62, 3.71, 20.221], [3.569, 5.383, 18.802], [4.37, 9.068, 20.727], [5.428, 2.058, 24.314], [2.613, 8.732, 17.08], [10.719, 7.299, 22.375], [5.468, 7.304, 22.354], [1.402, 2.076, 20.596], [6.789, 2.017, 20.22], [9.31, 5.555, 22.859], [6.689, 6.44, 16.612], [9.31, 2.055, 22.858], [1.478, 7.3, 23.953], [8.195, 7.307, 22.563], [6.718, 0.307, 23.946], [5.427, 9.056, 24.31], [3.095, 9.018, 19.17], [1.479, 3.799, 23.953], [2.939, 0.299, 22.553], [5.467, 3.802, 22.358], [4.547, 10.504, 18.568], [1.982, 0.276, 18.906], [4.411, 5.555, 20.666], [6.72, 3.806, 23.946], [3.92, 3.444, 17.986], [6.898, 9.072, 20.308], [7.867, 5.557, 24.376], [4.212, 1.89, 20.611], [2.942, 3.802, 22.556], [10.682, 9.055, 24.33], [8.384, 9.066, 18.867], [1.731, 2.372, 17.153], [2.629, 2.048, 24.371], [7.025, 0.255, 18.359], [6.72, 7.307, 23.943], [7.073, 5.675, 21.194], [7.836, 7.055, 19.019], [6.087, 7.141, 20.307], [7.888, 5.279, 17.962], [1.639, 9.077, 20.631], [4.059, 2.052, 22.839], [7.87, 2.058, 24.381], [8.192, 0.308, 22.564], [6.333, 4.054, 20.484], [7.867, 9.058, 24.377], [4.058, 5.554, 22.838], [5.691, 0.264, 20.215], [2.939, 7.302, 22.551], [9.31, 9.058, 22.857], [9.581, 8.963, 20.644], [8.269, 4.024, 19.546], [2.294, 6.981, 19.28], [5.466, 0.305, 22.357], [10.687, 2.049, 24.327], [10.718, 0.295, 22.372], [0.52, 7.41, 20.259], [8.281, 1.96, 18.828], [3.75, 6.034, 16.768], [5.613, 0.237, 17.068], [8.261, 10.003, 14.5], [5.887, 7.512, 14.384], [0.846, 8.555, 16.671], [10.61, 3.383, 16.599], [5.09, 7.269, 16.627], [6.768, 2.994, 15.401], [10.156, 5.626, 20.618], [9.763, 0.508, 14.66], [5.905, 5.091, 18.802], [5.811, 9.114, 16.312], [9.706, 2.114, 15.516], [2.469, 2.419, 14.487], [8.475, 8.611, 16.813], [3.384, 2.73, 16.127], [5.023, 3.62, 15.5], [10.171, 2.798, 18.36], [7.694, 4.661, 14.731], [10.204, 4.954, 14.46], [1.061, 2.715, 12.317], [10.805, 9.992, 15.682], [4.862, 7.565, 18.531], [7.599, 8.482, 15.221], [10.491, 8.182, 18.346], [4.106, 1.124, 16.392]]}, "run_times": ["melt and quench of 2 cells with the learned potential PET-MAD, 64 runs (170 atoms): 2,141 to 6,332 s each on 4 vCPUs (AMD EPYC, Intel Xeon).", "r²SCAN relaxation, 128 runs (170 atoms): 119 to 1,205 s each on 16 vCPUs (AMD EPYC, Intel Xeon).", "HSE06 single point, 4 runs (170 atoms): 407 to 812 s each on 16 vCPUs (AMD EPYC)."]}